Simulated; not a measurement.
{"property": "how strain changes a hop's barrier", "host": "WC-type TaN", "formula": "TaN", "defect": "P on a site of N paired with a vacancy of N", "symbol": "P_N–v_N", "method": "Plane-wave PAW DFT, in a supercell of 96 sites with 5×5×4 k-points, Methfessel–Paxton smearing of 0.2 eV and the defect's own symmetry, at 0 K and without vibrations, dispersion or spin–orbit coupling. The starts are the lowest form and the highest saddle of the lowest path for long-range travel that a search with elastic bands had found in r²SCAN, without strain and with an older build. That path keeps the vacancy within 4.2 Å of the guest. PBEsol relaxed the atoms to 0.005 eV/Å without strain, and to 0.01 at each strain of the series. The saddle, to twice those forces, came from a minimum-mode search on 2×2×2 k-points that tested its curvature and order once but not its ends, and was mostly followed by relaxations across that mode and our own Newton steps along it. r²SCAN and RPBE each moved the atoms again, without strain. Each method has its own lattice and elastic constants, and its cutoff's middle is 510 eV in PBEsol, 570 eV in r²SCAN and 510 eV in RPBE. Each relaxed cell was searched for lower electronic states of that symmetry. A strained one starts from the unstrained structure and magnetic order, so another form may come lower under strain. Dipoles come from the stress less the perfect supercell's, averaged over the defect's own symmetry.", "known_error": "This kind missed its check against measurements. The main methods missed five measured migration volumes, all small and four of them in metals, by 93% of their mean size on average, and one in its sign. PBEsol came within 15% on average of ten activation volumes of diffusion in Cu, Ag, Au and Al, but those are mostly the vacancy's formation. Five interstitials' anisotropies at rest in bcc metals came within 4% on average, though four were measured only as one range. No compound or saddle's anisotropy was checked. The k-mesh suits the barrier and the migration volume, in which its error mostly cancels, but is coarse for each state's own relaxation volume and dipole. ", "definitions": "Strain and stress are positive in tension. The conventional cell's a lies along x and its b in the plane of x and y, and tensors are listed as xx, yy, zz, yz, xz and xy. The elastic dipole is minus the formation energy's slope in the strain, with the atoms' chemical potentials fixed. The relaxation volume is that energy's slope in the pressure, where 1 Å³ is 6.24 meV/GPa. It's the crystal's change of volume at a fixed number of sites. An atom's listed neighbours are only its nearest, and may leave out bonds that are over about a tenth longer. So these volumes and the series leave out the new site that a vacancy's atom may take elsewhere, which its formation volume and enthalpy would include. The barrier is the saddle's energy over the lowest form's, which needn't lie beside it, and leaves out the defect's formation. The migration dipole is the saddle's less the mean over the lowest form's orientations, and a positive migration volume means that pressure raises the barrier. Under biaxial strain the crystal is a film on the named plane with a free face, and under uniaxial stress a bar along the named direction with free sides, both by linear elasticity. Slopes are for the printed orientation under each equivalent plane or direction. The series takes at each sign the one that lowers the energy most, as if the defect could turn, and does so for the form and the saddle separately, so it gives the easiest copy of this hop, which needn't be enough for long-range travel. The barrier's slopes hold only while a strain splits the lowest form's orientations by less than kT.", "notes": ["In this host the slopes under biaxial strain or uniaxial stress may depend on the k-mesh. In three of eight repeats on a finer k-mesh in non-cubic metals, a single defect's slope under biaxial strain or uniaxial stress moved by 12 to 17%, while its volume held.", "Another form lay within 0.15 eV of the lowest, and could fall below it under strain.", "Without strain, one such path runs only within one plane, or any equivalent one, and the search found none as low that spreads further.", "In PBEsol the program doubted the state or energy of the lowest form (carriers_across_gap).", "In RPBE the program doubted the state or energy of the lowest form (carriers_across_gap).", "In r²SCAN the program doubted the state or energy of the saddle (carriers_across_gap)."], "host_crystal": {"space_group": "P-6m2", "a_b_c_Å": {"PBEsol": [2.924, 2.924, 2.871], "r²SCAN": [2.936, 2.936, 2.885], "RPBE": [2.964, 2.964, 2.913]}, "volume_per_atom_Å3": {"PBEsol": 10.63, "r²SCAN": 10.77, "RPBE": 11.08}, "bulk_modulus_GPa": {"PBEsol": 359, "r²SCAN": 356, "RPBE": 319}, "elastic_constants_in_PBEsol_GPa": {"C11": 666, "C12": 216, "C13": 156, "C33": 852, "C44": 254, "C66": 225}}, "lowest_form": {"structure_in_PBEsol": {"point_group_within_0.04_Å": "3m", "in_words": "One P has 6 Ta at 2.32 to 2.34 Å, and lies on a site of N, which in the perfect crystal has 6 neighbours at a mean 2.22 Å. A site of N, which in the perfect crystal has 6 neighbours at a mean 2.22 Å, is empty, with 6 Ta at 2.23 to 2.29 Å from its middle.", "nearest_atoms_Å": ["P 0.00 0.00 1.41", "Ta -1.47 0.85 -2.87", "Ta 1.47 0.85 -2.87", "Ta 0.00 -1.69 -2.87", "Ta -1.57 0.91 -0.03", "Ta 1.57 0.91 -0.03", "Ta 0.00 -1.82 -0.03", "Ta 1.53 0.88 2.94", "Ta 0.00 -1.77 2.94", "Ta -1.53 0.88 2.94"]}, "Bader_charges_and_volumes_in_PBEsol": "P -1.24 e and 13.8 Å³; the perfect host's N -1.57 e and 9.6 Å³; the perfect host's Ta +1.57 e and 11.6 Å³", "elastic_dipole_eV": {"PBEsol": [22.4, 22.4, 23.5, 0.0, 0.0, 0.0], "r²SCAN": [23.2, 23.2, 24.2, 0.0, 0.0, 0.0], "RPBE": [21.6, 21.6, 22.3, 0.0, 0.0, 0.0]}, "relaxation_volume_Å3": {"PBEsol": 10.1, "r²SCAN": 10.6, "RPBE": 10.9}}, "saddle": {"structure_in_PBEsol": {"point_group_within_0.04_Å": "mm2", "in_words": "One P has 1 N at 2.11 Å and 6 Ta at 2.27 to 2.35 Å, and lies 0.15 Å from a site of N, which in the perfect crystal has 6 neighbours at a mean 2.22 Å. One N lies between the sites, with 2 Ta at 2.03 Å and 1 P at 2.11 Å. A site of N, which in the perfect crystal has 6 neighbours at a mean 2.22 Å, is empty, with 6 Ta at 2.20 to 2.24 Å from its middle. A second has the same distances.", "nearest_atoms_Å": ["P -1.62 0.93 0.00", "N 0.21 -0.12 0.00", "Ta 1.45 -0.83 -1.45", "Ta 1.45 -0.83 1.45", "Ta 0.04 1.72 1.47", "Ta -1.47 -0.90 1.47", "Ta 0.04 1.72 -1.47", "Ta -1.47 -0.90 -1.47", "Ta -0.03 -3.40 -1.43", "Ta 2.93 1.73 1.43", "Ta -0.03 -3.40 1.43", "Ta 2.93 1.73 -1.43", "Ta -3.08 1.78 -1.51", "Ta -3.08 1.78 1.51"]}, "Bader_charges_and_volumes_in_PBEsol": "P -0.97 e and 12.3 Å³; N -1.61 e and 9.6 Å³", "elastic_dipole_eV": {"PBEsol": [29.5, 23.3, 22.1, 0.0, 0.0, -5.4], "r²SCAN": [31.5, 25.7, 23.1, 0.0, 0.0, -5.0], "RPBE": [29.5, 24.1, 22.1, 0.0, 0.0, -4.7]}, "relaxation_volume_Å3": {"PBEsol": 11.2, "r²SCAN": 12.1, "RPBE": 12.7}}, "hop": {"largest_moves_between_its_ends": "N by (1.5, 2.6, 0.0) Å", "barrier_eV": {"PBEsol": 4.53, "r²SCAN": 5.09, "RPBE": 4.48}, "migration_dipole_eV": {"PBEsol": [7.1, 0.9, -1.4, 0.0, 0.0, -5.4], "r²SCAN": [8.3, 2.5, -1.1, 0.0, 0.0, -5.0], "RPBE": [7.9, 2.5, -0.2, 0.0, 0.0, -4.7]}, "migration_volume_Å3": {"PBEsol": 1.1, "r²SCAN": 1.6, "RPBE": 1.8}, "slopes_of_the_barrier": {"meV_per_%_of_biaxial_strain": {"(0 0 1)": {"PBEsol": -86, "r²SCAN": -112, "RPBE": -104}}, "meV_per_%_of_strain_under_uniaxial_stress": {"[1 0 0], [0 1 0]": {"PBEsol": -70, "r²SCAN": -77, "RPBE": -72}, "[1 1 0]": {"PBEsol": 50, "r²SCAN": 34, "RPBE": 33}}}, "classical_rates_with_an_assumed_prefactor_of_1e13_per_s": {"at_400_°C": {"log10_of_hops_per_s": {"PBEsol": -20.9, "r²SCAN": -25.1, "RPBE": -20.6}, "factor_at_1_GPa_of_pressure": {"PBEsol": 0.89, "r²SCAN": 0.84, "RPBE": 0.82}, "range_of_the_methods_in_decades": 4.5}}}, "agreement_of_the_methods": "Each of the defect's volumes and slopes has 3 methods. Of the 6 that aren't close to zero, they agree on every sign, and their range is a median 18% of the largest size.", "series_in_PBEsol": {"hydrostatic_pressure": {"volume_change_%": [-1.5, 0.0, 1.5], "pressure_GPa": [5.57, 0.0, -5.19], "lowest_form": {"mean_distance_from_P_to_its_6_nearest_Ta_Å": [2.315, 2.328, 2.34], "mean_distance_from_an_empty_site_of_N_to_its_neighbours_Å": [2.245, 2.26, 2.275]}, "saddle": {"mean_distance_from_P_to_its_1_nearest_N_Å": [2.088, 2.111, 2.133], "mean_distance_from_an_empty_site_of_N_to_its_neighbours_less_any_that_has_left_its_site_Å": [2.212, 2.225, 2.238]}, "barrier_eV": [4.567, 4.533, 4.494]}, "biaxial_strain_on_(0 0 1)": {"strain_%": [-2.0, -1.0, 0.0, 1.0, 2.0], "stress_GPa": [-17.87, -8.59, 0.0, 7.93, 15.24], "volume_change_per_unit_strain": 1.63, "lowest_form": {"mean_distance_from_P_to_its_6_nearest_Ta_Å": [2.303, 2.315, 2.328, 2.341, 2.356], "mean_distance_from_an_empty_site_of_N_to_its_neighbours_Å": [2.23, 2.245, 2.26, 2.276, 2.292]}, "saddle": {"mean_distance_from_P_to_its_1_nearest_N_Å": [2.053, 2.082, 2.111, 2.14, 2.168], "mean_distance_from_an_empty_site_of_N_to_its_neighbours_less_any_that_has_left_its_site_Å": [2.209, 2.216, 2.225, 2.235, 2.246]}, "barrier_eV": [4.663, 4.609, 4.533, 4.439, 4.33]}, "uniaxial_stress_along_[1 0 0]_unless_another_is_named": {"strain_%": [-1.0, 0.0, 1.0], "stress_GPa": [-6.01, 0.0, 5.63], "volume_change_per_unit_strain": 0.58, "lowest_form": {"mean_distance_from_P_to_its_6_nearest_Ta_Å": [2.323, 2.328, 2.333], "mean_distance_from_an_empty_site_of_N_to_its_neighbours_Å": [2.254, 2.26, 2.265]}, "saddle": {"direction": ["[1 1 0]", null, "[1 0 0]"], "mean_distance_from_P_to_its_1_nearest_N_Å": [2.115, 2.111, 2.159], "mean_distance_from_an_empty_site_of_N_to_its_neighbours_less_any_that_has_left_its_site_Å": [2.221, 2.225, 2.231]}, "barrier_eV": [4.477, 4.533, 4.474]}}, "run_times": ["PBEsol relaxation and search for lower states of the perfect supercell, in the DFT code (96 atoms): 102 s on 32 vCPUs (AMD EPYC).", "PBEsol relaxation and search for lower states, in the DFT code (95 atoms): 398 s on 32 vCPUs (AMD EPYC).", "PBEsol relaxations and searches for lower states under strain of the perfect supercell, in the DFT code, 4 runs (96 atoms): 244 to 981 s each on 32 vCPUs (AMD EPYC, Intel Xeon).", "PBEsol relaxations and searches for lower states under strain, in the DFT code, 3 runs (95 atoms): 802 to 4,032 s each on 32 vCPUs (AMD EPYC, Intel Xeon).", "PBEsol relaxations and searches for lower states under strain, in the DFT code, in which at least one calculation stopped for want of memory (95 atoms): 1,236 s on 32 vCPUs (Intel Xeon).", "PBEsol saddle search, in the DFT code (95 atoms): 499 s on 32 vCPUs (AMD EPYC).", "PBEsol saddle search and search for lower states, in the DFT code (95 atoms): 2,892 s on 32 vCPUs (Intel Xeon).", "PBEsol saddle searches and searches for lower states under strain, in the DFT code, 3 runs (95 atoms): 2,077 to 5,770 s each on 32 vCPUs (AMD EPYC, Intel Xeon).", "PBEsol saddle searches and searches for lower states under strain, in the DFT code, in which at least one calculation stopped for want of memory (95 atoms): 3,423 s on 32 vCPUs (AMD EPYC).", "r²SCAN relaxation and search for lower states of the perfect supercell, in the DFT code (96 atoms): 177 s on 32 vCPUs (AMD EPYC).", "r²SCAN relaxation and search for lower states, in the DFT code (95 atoms): 1,343 s on 32 vCPUs (Intel Xeon).", "r²SCAN saddle search and search for lower states, in the DFT code (95 atoms): 838 s on 32 vCPUs (AMD EPYC).", "RPBE relaxation and search for lower states of the perfect supercell, in the DFT code (96 atoms): 99 s on 32 vCPUs (AMD EPYC).", "RPBE relaxation and search for lower states, in the DFT code (95 atoms): 706 s on 32 vCPUs (AMD EPYC 9755).", "RPBE saddle search and search for lower states, in the DFT code (95 atoms): 777 s on 32 vCPUs (Intel Xeon)."]}